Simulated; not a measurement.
{"formula": "KGaAl2I8", "space_group": "P-3", "property": "orbital make-up of the electronic states", "method": {"name": "r²SCAN+rVV10, with Löwdin's projections of the states", "program": "our DFT code", "known_error": "In our tests on 61 crystals, our DFT code and VASP agreed within 0.05 eV on a centre and 1 point on a share nine times in ten, but another choice of orbitals often changes a share by 10 to 60% of itself, and typically moves a centre by 0.1 eV, or by 0.3 for an early metal's d and 0.7 for a metal's p."}, "notes": ["Our DFT code projects the states on free atoms' orbitals, made orthogonal by Löwdin's method, and our own script averages over energy, so counts and shares are approximate.", "A shell's centre is the mean energy of the middle 80% of its filled states, over all its element's atoms, and its marks are the means around their 10% and 90% points. Its count includes its share of the bonds, so a formally empty shell has one too.", "Energies are from the valence-band top, and states are counted down to −17 eV. A shell may have gaps between its marks, so its centre is a mean and needn't be a level. Weight in a distant band can pull a mark far out, and the centre too.", "The shares of the highest filled and the lowest empty state are means over any states that are degenerate with them. Those within 0.3 eV can differ, since a flatter band nearby can outweigh that state.", "These states are calculated without spin–orbit coupling, which would split I 5p.", "The remaining notes are on the crystal's structure and ground state.", "The gap of a halide in r²SCAN+rVV10 is typically 25 to 35% too narrow, by our tests."], "caution": "Some of these results are doubtful; see the notes after them.", "values": {"filled_shells": {"K 3p": {"electrons_per_atom": 6.0, "centre_eV": -14.1, "lower_mark_eV": -14.1, "upper_mark_eV": -14.1}, "Ga 4s": {"electrons_per_atom": 1.9, "centre_eV": -3.28, "lower_mark_eV": -5.6, "upper_mark_eV": -0.1}, "Ga 4p": {"electrons_per_atom": 1.1, "centre_eV": null, "lower_mark_eV": null, "upper_mark_eV": -1.4}, "Al 3p": {"electrons_per_atom": 1.8, "centre_eV": null, "lower_mark_eV": null, "upper_mark_eV": -2.3}, "I 5p": {"electrons_per_atom": 5.3, "centre_eV": -1.99, "lower_mark_eV": -4.0, "upper_mark_eV": -0.9}}, "shares_within_0.3_eV_of_the_valence_band_top_percent": {"I 5p": 66, "Ga 4s": 29, "Al 3p": 2, "the rest": 3}, "shares_within_0.3_eV_of_the_conduction_band_bottom_percent": {"Ga 4p": 31, "I 5p": 24, "Al 3p": 4, "the rest": 42}, "shares_of_the_highest_filled_state_percent": {"I 5p": 66, "Ga 4s": 30, "the rest": 3}, "shares_of_the_lowest_empty_state_percent": {"Ga 4p": 30, "I 5p": 23, "Al 3p": 4, "the rest": 43}}, "structure": {"cell": {"a": 7.322, "c": 10.727}, "sites": [["K", "1a", 0, 0, 0], ["Ga", "1b", 0, 0, 0.5], ["Al", "2d", "1/3", "2/3", 0.239], ["I", "2d", "1/3", "2/3", 0.0026], ["I", "6g", -0.0038, 0.3423, 0.3133]], "relaxed_in": "r²SCAN+rVV10", "starting_structure": "a calculated one from the Alexandria database"}, "ground_state": {"method": "r²SCAN+rVV10", "program": "our DFT code", "energy_above_hull_meV_per_atom": 30, "magnetic_order": "none"}, "notes_on_the_results": {"notes": ["Part of Ga 4p lies far down, among the s bands, which pull its lower mark down to −12.4 eV, and can pull its centre too, which comes out at −3.90 eV, so neither is given as a value.", "Part of Al 3p lies far down, among the s bands, which pull its lower mark down to −12.3 eV, and can pull its centre too, which comes out at −5.74 eV, so neither is given as a value.", "K 3p nowhere holds most of the states, so it has no band of its own.", "The rest of the states lies in shells that aren't named, such as most elements' outer s, or in no orbital, as between the atoms. At the conduction-band bottom it is so large that the named shells are a poor description. Most metals' empty p shells aren't projected on, so their neighbours' counts and shares take in part of that weight."]}, "run_times": {"this_property": ["Our DFT code, r²SCAN+rVV10 single point with density of states (12 atoms, 48 k-points, 486-point k-mesh for the density of states): 41 s on 16 vCPUs (Intel Xeon)."]}}